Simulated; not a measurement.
{"formula": "SbI3Br2Cl6", "space_group": "P-1", "property": "effective masses", "method": {"name": "r²SCAN+rVV10 without spin–orbit coupling or phonons, as the bare bands' conductivity masses, averaged over each edge's carriers at 300 K", "program": "The DFT code and BoltzTraP2 26.3.1", "known_error": "We have no test on crystals of molecules, whose masses depend strongly on the functional, and whose real carriers often hop as small polarons."}, "notes": ["A carrier's mass is the harmonic mean over directions.", "The distance to the next band is the least at one k-point, among the states within 0.1 eV of the edge.", "Spin–orbit coupling on its heavy atoms can change the masses markedly.", "Coordinates of k are in the reciprocal axes of the conventional cell."], "caution": "The crystal's structure or ground state is in some doubt; see the notes after the results.", "structure": {"cell": {"a": 7.147, "b": 7.251, "c": 7.714, "alpha": 88.02, "beta": 96.68, "gamma": 98.41}, "sites": [["Sb", "1a", 0, 0, 0], ["I", "1g", 0, 0.5, 0.5], ["I", "2i", 0.3346, 0.7312, 0.6709], ["Br", "2i", 0.489, 0.2491, 0.5933], ["Cl", "2i", 0.098, 0.0237, 0.3017], ["Cl", "2i", 0.1539, 0.7212, 0.994], ["Cl", "2i", 0.2881, 0.1945, 0.9431]], "relaxed_in": "r²SCAN+rVV10", "starting_structure": "a calculated one from the Materials Project"}, "values": {"electron_mass_mₑ": 2.7, "electron_masses_by_direction_mₑ": {"at 8° from c": 1.6, "at 11° from the normal to the bc plane": 2.6, "at 2° from the normal to the ac plane": 7.5}, "electron_density_of_states_mass_mₑ": 3.9, "effective_density_of_conduction_states_at_300_K_per_cm3": 1.9e+20, "conduction_bottom_at": "near k = (−0.12, 0.02, 0.12)", "distance_to_the_next_conduction_band_eV": 0.53, "hole_mass_mₑ": 3.0, "hole_masses_by_direction_mₑ": {"at 4° from [110]": 1.3, "at 14° from [1−10]": 5.9, "at 14° from the normal to the ab plane": 12}, "hole_density_of_states_mass_mₑ": 5.5, "effective_density_of_valence_states_at_300_K_per_cm3": 3.3e+20, "valence_top_at": "near k = (0.21, 0.12, −0.07)", "distance_to_the_next_valence_band_eV": 0.2}, "ground_state": {"method": "r²SCAN+rVV10", "program": "dft", "energy_above_hull_meV_per_atom": 0, "magnetic_order": "none"}, "notes_on_the_results": {"notes": ["The remaining notes are on the crystal's structure and ground state.", "In our tests on crystals of molecules, so narrow a gap in r²SCAN+rVV10 was typically 25 to 40% narrower than HSE06's, which may itself be too narrow."]}, "run_times": {"this_property": ["r²SCAN+rVV10 single point with band energies, 5 runs (12 atoms, 36 k-points): from 13 s (bands at 74 k-points) to 26 s (bands at 294 k-points) on 16 vCPUs, summing to 96 s.", "r²SCAN+rVV10 single point with band energies (12 atoms, 36 k-points, bands at 2 k-points): 18 s on 4 vCPUs (Intel Xeon).", "BoltzTraP2, band interpolation and Boltzmann transport (12 atoms, 3 bands, 596 irreducible k-points): 6 s on 4 vCPUs (AMD EPYC).", "Together these used 27 vCPU-minutes."]}}